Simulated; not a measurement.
{"material": "amorphous Nb₆₇Hf₂₃Pb₁₀ oxide", "family": "optical oxide films and glasses", "design": {"base": "Nb", "second": "Hf", "second_percent": 23, "third": "Pb", "third_percent": 10, "fourth": null, "fourth_percent": 0}, "nominal_atomic_percent": {"Hf": 7.11, "Nb": 20.71, "O": 69.09, "Pb": 3.09}, "method": "The learned potential PET-MAD-S 1.6 cooled 6 melts of about 98 atoms (starting temperature 3700 to 3900 K) at 81 to 87 K/ps, with its pressure corrected to DFT's, to 45% of their starting temperature, and then to 300 K in a few ps. r²SCAN+rVV10 then relaxed each glass's atoms and volume at 0 K. Springs kept the hot anions from pairing. So fast a quench leaves more disorder than a real glass has, and the composition may really crystallise or unmix. VASP then calculated the cells in r²SCAN+rVV10 at one k-point, without spin. A cell counts as relaxed if no force is over 0.15 eV/Å. A learned potential proposes how the ions follow a strain or a field, and directions in which it slides are pinned. That can leave one cell's modulus a fifth too high. The moduli are Voigt's averages, an upper bound. Neighbours are counted within 1.32 times the cation's usual distance to its three nearest anions, and their means are over the cations. The mean bond length averages each kind of bond's median. The formation energy is from the elements' crystals and molecules, whose runs had their own cutoff and k-meshes, with no correction. The electrons' responses are plain r²SCAN's. The spectrum is of independent electrons on a finer mesh, with the empty bands raised by HSE06's shift. Tauc's line is fitted where α is 30,000 to 200,000 per cm, and no gap is given where it ends well below the cells' lowest transitions. The index is at 633 nm, from ε∞ in a finite field, with that spectrum's dispersion.", "check_against_measurements": {"summary": "Against measurements on dense films and bulk glasses of oxides and oxynitrides, this method's mean error, and its root-mean-square error in a change, were: density 1% low and 5% (45 cases); Young's modulus 18% low and 21% (29 cases); index 1% high and 3% (34 cases); dielectric constant κ 3% low and 37% (76 cases); Tauc gap 13% low and 23% (31 cases, and 1 with no value). Over amorphous materials of all sorts, they were 1% high and 2% for 50 bond lengths, and 1% high and 13% for 53 coordination numbers. No formation energy or thermal conductivity was compared.", "properties": {"density": {"bar": "met", "least_change_taken_as_resolved": "12%"}, "Young's modulus": {"bar": "missed, with an error in a change of 21% (23% among films), against a bar of 11% and 64% for predicting no change", "least_change_taken_as_resolved": "26%"}, "refractive index": {"bar": "missed, with an error in a change of 4.1% among films, against a bar of 3.5% and 19% for predicting no change", "least_change_taken_as_resolved": "7%"}, "dielectric constant κ": {"bar": "missed, with an error in a change of 37% (45% among films), against a bar of 15% and 90% for predicting no change", "least_change_taken_as_resolved": "57%"}, "Tauc gap": {"bar": "missed, with an error in a change of 23%, against a bar of 9% and 39% for predicting no change", "least_change_taken_as_resolved": "26%"}, "mean bond length": {"bar": "missed, with an error in a change of 2.7% among films, against a bar of 2% and 22% for predicting no change", "least_change_taken_as_resolved": "4%"}, "mean coordination number": {"bar": "missed, with an error in a change of 13% (15% among films), against a bar of 10% and 69% for predicting no change", "least_change_taken_as_resolved": "17%"}}}, "density_g_per_cm3": {"mean": 5.654, "standard_error": 0.062, "cells": 6}, "youngs_modulus_gpa": {"mean": 70.936, "standard_error": 3.957, "cells": 6}, "refractive_index": {"mean": 2.144, "standard_error": 0.011, "cells": 4}, "static_dielectric_constant": {"mean": 20.907, "standard_error": 0.946, "cells": 4}, "tauc_gap_ev": {"mean": 4.164, "standard_error": 0.074, "cells": 4}, "mean_coordination": {"mean": 5.769, "standard_error": 0.038, "cells": 6}, "mean_bond_length_angstrom": {"mean": 2.051, "standard_error": 0.005, "cells": 6}, "formation_energy_ev_per_atom": {"mean": -2.95, "standard_error": 0.006, "cells": 6}, "reuss_lower_bound_on_youngs_modulus_gpa": 56.611, "neighbours": {"Hf": {"O": {"number": 6.429, "median_distance_angstrom": 2.107}}, "Nb": {"O": {"number": 5.598, "median_distance_angstrom": 1.965}}, "O": {"Hf": {"number": 0.663, "median_distance_angstrom": 2.107}, "Nb": {"number": 1.678, "median_distance_angstrom": 1.965}, "Pb": {"number": 0.238, "median_distance_angstrom": 2.499}}, "Pb": {"O": {"number": 5.389, "median_distance_angstrom": 2.499}}}, "spectrum": {"note": "Near and below the gap it includes the defect states that so fast a quench leaves.", "photon_energy_ev": [3.2, 3.7, 4.2, 4.7, 5.2, 5.7, 6.2, 6.7, 7.2], "epsilon_2": [0.0, 0.0, 0.056, 0.733, 2.472, 4.228, 5.258, 5.624, 5.256]}, "notes_on_the_results": {"remarks": ["HSE06's highest filled and lowest empty levels at Γ, which may be a defect's, lie 3.97, 4.30, 4.04, 3.97 eV apart in the cells. It puts the six levels on each side of the gap 1.01 eV further apart, on average, than r²SCAN does.", "Tauc's line is fitted to the cells' mean r²SCAN spectrum of independent electrons, raised by that much, where α is 30,000 to 200,000 cm⁻¹. α first reaches 10,000 cm⁻¹ at 4.35 eV and 100,000 cm⁻¹ at 4.85 eV.", "The cells' own indices are 2.157, 2.125, 2.126, 2.166, and those cells' mean density is 5.644 g/cm³."]}, "run_times": ["melt and quench on the learned potential PET-MAD-S 1.6 (with VASP's single points, to correct its pressure), 6 runs (97 to 104 atoms): 8,377 to 9,387 s each on 4 vCPUs (AMD EPYC).", "r²SCAN+rVV10 relaxation in VASP, 6 runs (97 to 104 atoms): 499 to 1,018 s each on 16 vCPUs (AMD EPYC, Intel Xeon).", "r²SCAN response to a field in VASP, 4 runs (97 atoms): 2,263 to 5,903 s each on 16 vCPUs (AMD EPYC, Intel Xeon).", "r²SCAN+rVV10 force constants in VASP, 4 runs (97 atoms): 660 to 1,036 s each on 16 vCPUs (AMD EPYC, Intel Xeon).", "r²SCAN+rVV10 elastic constants in VASP, 6 runs (97 to 104 atoms): 1,184 to 2,268 s each on 16 vCPUs (AMD EPYC, Intel Xeon).", "HSE06 levels in VASP, 4 runs (97 atoms): 181 to 456 s each on 16 vCPUs (AMD EPYC, Intel Xeon).", "r²SCAN optical spectrum in VASP, 4 runs (97 atoms): 841 to 1,052 s each on 16 vCPUs (AMD EPYC, Intel Xeon).", "r²SCAN response to a field in VASP (again, by damped steps, as the Born charges had missed their sum rule), 3 runs (97 atoms): 4,401 to 7,169 s each on 16 vCPUs (AMD EPYC, Intel Xeon)."]}